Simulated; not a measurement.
{"material": "amorphous Hf₀.₈Si₀.₂O₂ on GaN", "family": "amorphous insulators on GaN and silicon carbide", "design": {"channel": "GaN", "host": "Hf", "guest": "Si", "share": 0.2, "nitrogen": 0}, "what": "one periodic stack of amorphous Hf₀.₈Si₀.₂O₂ and GaN(0001), with two interfaces", "formula": "Ga120Hf28H18N120O79Si7", "method": "Quenched from the melt with the learned potential PET-MAD, and partly relaxed in r²SCAN with the channel's inner planes held. The barriers use this stack's line-up, HSE06 edges for the channel, and dielectric-dependent PBE0 edges for the vibrating glass. The channel is two mirrored halves, whose backs are capped with hydrogen and face each other across a gap.", "check_against_measurements": {"summary": "Barriers for holes were compared with 18 photoemission values from three groups, mostly of simple oxides on GaN. A change of insulator within one group's values was 0.63 eV off, against 1.03 eV for predicting no change, but among the metal oxides alone it was hardly better than predicting no change. Barriers for electrons failed the same check (1.6 eV off, no better than no change), and oxynitrides, the interface's own dipole and the other properties are unchecked.", "properties": {"barrier for holes": {"bar": "missed, with an error in a change of 0.63 eV, where 0.5 was allowed and predicting no change gives 1.03", "least_change_taken_as_resolved": "0.65 eV"}}, "failed": {"barrier for electrons": "an error in a change of 1.63 eV, against a bar of 0.50 and 1.60 for predicting no change"}}, "caveats": ["The hybrid's gaps of these glasses can miss those of real films by about 2 eV either way. Silica's is 9.9 eV against a measured 8.9 (Afanas'ev and Stesmans, 2000), and MgO's barriers on GaN are 2.3 eV for holes and 0.1 for electrons, against a measured 1.2 and 2.8 (Supardan and colleagues, 2019)."], "caution": "Some of these results are doubtful; see the notes after them.", "against_photoemission": "This very pair wasn't compared. In the check's HfO₂ on GaN, the barrier for holes is 0.31 eV above the median of 2 series of measurements (whose values span 1.3 eV). This design may miss by another amount.", "quench_ps": 13.8, "barriers_ev": {"electrons": 2.252, "holes": 1.188}, "r2scan_gap_at_one_k_point_ev": 2.395, "largest_force_left_ev_angstrom": 0.056, "structure_from_learned_potential": {"lattice_angstrom": [[9.567, 5.524, 0.0], [-9.567, 5.524, 0.0], [0.0, 0.0, 46.254]], "sites_fractional": [["Ga", 0.9942, 0.4973, 0.6047], ["Ga", 0.1625, 0.8334, 0.6085], ["Ga", 0.9981, 0.9988, 0.6078], ["Ga", 0.1636, 0.3331, 0.6039], ["Ga", 0.3318, 0.6697, 0.6054], ["Ga", 0.3297, 0.1643, 0.6058], ["Ga", 0.497, 0.5008, 0.6065], ["Ga", 0.6643, 0.834, 0.6062], ["Ga", 0.4974, 0.0013, 0.6079], ["Ga", 0.6636, 0.3313, 0.6069], ["Ga", 0.8292, 0.6663, 0.6086], ["Ga", 0.8305, 0.1622, 0.6051], ["N", 0.1617, 0.6667, 0.5929], ["N", 0.3295, 0.9984, 0.593], ["N", 0.1646, 0.1658, 0.5924], ["N", 0.3329, 0.5026, 0.5922], ["N", 0.4985, 0.8365, 0.5929], ["N", 0.4977, 0.3336, 0.5935], ["N", 0.6632, 0.6652, 0.5928], ["N", 0.8325, 0.9969, 0.5926], ["N", 0.6631, 0.1649, 0.5925], ["N", 0.8281, 0.4996, 0.5933], ["N", 0.996, 0.8301, 0.5937], ["N", 0.9966, 0.3315, 0.5915], ["Ga", 0.1661, 0.6674, 0.5506], ["Ga", 0.3328, 0.9992, 0.5508], ["Ga", 0.1661, 0.1657, 0.5503], ["Ga", 0.3341, 0.5009, 0.5501], ["Ga", 0.5002, 0.8344, 0.5506], ["Ga", 0.5, 0.3335, 0.5507], ["Ga", 0.6667, 0.6665, 0.5507], ["Ga", 0.8338, 0.9993, 0.5505], ["Ga", 0.6657, 0.1661, 0.5506], ["Ga", 0.8321, 0.5004, 0.5508], ["Ga", 0.9995, 0.8326, 0.5513], ["Ga", 0.9994, 0.333, 0.5497], ["N", 0.0, 0.5, 0.5366], ["N", 0.1667, 0.8333, 0.5366], ["N", 0.0, 0.0, 0.5366], ["N", 0.1667, 0.3333, 0.5366], ["N", 0.3333, 0.6667, 0.5366], ["N", 0.3333, 0.1667, 0.5366], ["N", 0.5, 0.5, 0.5366], ["N", 0.6667, 0.8333, 0.5366], ["N", 0.5, 0.0, 0.5366], ["N", 0.6667, 0.3333, 0.5366], ["N", 0.8333, 0.6667, 0.5366], ["N", 0.8333, 0.1667, 0.5366], ["Ga", 0.0, 0.5, 0.4943], ["Ga", 0.1667, 0.8333, 0.4943], ["Ga", 0.0, 0.0, 0.4943], ["Ga", 0.1667, 0.3333, 0.4943], ["Ga", 0.3333, 0.6667, 0.4943], ["Ga", 0.3333, 0.1667, 0.4943], ["Ga", 0.5, 0.5, 0.4943], ["Ga", 0.6667, 0.8333, 0.4943], ["Ga", 0.5, 0.0, 0.4943], ["Ga", 0.6667, 0.3333, 0.4943], ["Ga", 0.8333, 0.6667, 0.4943], ["Ga", 0.8333, 0.1667, 0.4943], ["N", 0.1667, 0.6667, 0.4805], ["N", 0.3333, 1.0, 0.4805], ["N", 0.1667, 0.1667, 0.4805], ["N", 0.3333, 0.5, 0.4805], ["N", 0.5, 0.8333, 0.4805], ["N", 0.5, 0.3333, 0.4805], ["N", 0.6667, 0.6667, 0.4805], ["N", 0.8333, 1.0, 0.4805], ["N", 0.6667, 0.1667, 0.4805], ["N", 0.8333, 0.5, 0.4805], ["N", 0.0, 0.8333, 0.4805], ["N", 1.0, 0.3333, 0.4805], ["Ga", 0.1667, 0.6667, 0.4381], ["Ga", 0.3333, 1.0, 0.4381], ["Ga", 0.1667, 0.1667, 0.4381], ["Ga", 0.3333, 0.5, 0.4381], ["Ga", 0.5, 0.8333, 0.4381], ["Ga", 0.5, 0.3333, 0.4381], ["Ga", 0.6667, 0.6667, 0.4381], ["Ga", 0.8333, 1.0, 0.4381], ["Ga", 0.6667, 0.1667, 0.4381], ["Ga", 0.8333, 0.5, 0.4381], ["Ga", 0.0, 0.8333, 0.4381], ["Ga", 1.0, 0.3333, 0.4381], ["N", 0.0, 0.5, 0.4243], ["N", 0.1667, 0.8333, 0.4243], ["N", 0.0, 0.0, 0.4243], ["N", 0.1667, 0.3333, 0.4243], ["N", 0.3333, 0.6667, 0.4243], ["N", 0.3333, 0.1667, 0.4243], ["N", 0.5, 0.5, 0.4243], ["N", 0.6667, 0.8333, 0.4243], ["N", 0.5, 0.0, 0.4243], ["N", 0.6667, 0.3333, 0.4243], ["N", 0.8333, 0.6667, 0.4243], ["N", 0.8333, 0.1667, 0.4243], ["Ga", 0.0, 0.5, 0.382], ["Ga", 0.1667, 0.8333, 0.382], ["Ga", 0.0, 0.0, 0.382], ["Ga", 0.1667, 0.3333, 0.382], ["Ga", 0.3333, 0.6667, 0.382], ["Ga", 0.3333, 0.1667, 0.382], ["Ga", 0.5, 0.5, 0.382], ["Ga", 0.6667, 0.8333, 0.382], ["Ga", 0.5, 0.0, 0.382], ["Ga", 0.6667, 0.3333, 0.382], ["Ga", 0.8333, 0.6667, 0.382], ["Ga", 0.8333, 0.1667, 0.382], ["N", 0.1667, 0.6667, 0.3682], ["N", 0.3333, 1.0, 0.3682], ["N", 0.1667, 0.1667, 0.3682], ["N", 0.3333, 0.5, 0.3682], ["N", 0.5, 0.8333, 0.3682], ["N", 0.5, 0.3333, 0.3682], ["N", 0.6667, 0.6667, 0.3682], ["N", 0.8333, 1.0, 0.3682], ["N", 0.6667, 0.1667, 0.3682], ["N", 0.8333, 0.5, 0.3682], ["N", 0.0, 0.8333, 0.3682], ["N", 1.0, 0.3333, 0.3682], ["H", 0.3333, 1.0, 0.3461], ["H", 0.1667, 0.1667, 0.3461], ["H", 0.3333, 0.5, 0.3461], ["H", 0.5, 0.8333, 0.3461], ["H", 0.6667, 0.6667, 0.3461], ["H", 0.6667, 0.1667, 0.3461], ["H", 0.8333, 0.5, 0.3461], ["H", 0.0, 0.8333, 0.3461], ["H", 1.0, 0.3333, 0.3461], ["Ga", 0.9943, 0.4925, 0.0031], ["Ga", 0.1626, 0.8288, 0.0004], ["Ga", 0.9975, 0.9966, 0.9984], ["Ga", 0.162, 0.3238, 0.9993], ["Ga", 0.3313, 0.6621, 0.0074], ["Ga", 0.3262, 0.1572, 0.9984], ["Ga", 0.5051, 0.4965, 0.9979], ["Ga", 0.6654, 0.8304, 0.9999], ["Ga", 0.4956, 0.9952, 0.0019], ["Ga", 0.6623, 0.3275, 0.9995], ["Ga", 0.836, 0.663, 0.9981], ["Ga", 0.8314, 0.1621, 0.0019], ["N", 0.164, 0.6622, 0.0149], ["N", 0.3286, 0.9937, 0.0144], ["N", 0.1648, 0.162, 0.014], ["N", 0.3338, 0.4943, 0.012], ["N", 0.4973, 0.8293, 0.015], ["N", 0.4934, 0.3256, 0.0128], ["N", 0.669, 0.6649, 0.0129], ["N", 0.8308, 0.9953, 0.014], ["N", 0.6632, 0.1613, 0.0147], ["N", 0.8281, 0.4948, 0.0142], ["N", 0.9976, 0.8294, 0.0134], ["N", 0.9996, 0.3286, 0.0151], ["Ga", 0.1652, 0.6669, 0.0573], ["Ga", 0.3326, 0.9999, 0.0562], ["Ga", 0.1665, 0.1653, 0.0557], ["Ga", 0.3337, 0.4968, 0.0562], ["Ga", 0.5017, 0.8348, 0.0573], ["Ga", 0.4988, 0.3317, 0.0552], ["Ga", 0.6676, 0.6665, 0.0553], ["Ga", 0.8337, 0.9994, 0.0559], ["Ga", 0.6667, 0.1669, 0.0564], ["Ga", 0.8316, 0.4996, 0.0562], ["Ga", 0.999, 0.833, 0.0556], ["Ga", 0.0002, 0.3323, 0.0567], ["N", 0.0, 0.5, 0.07], ["N", 0.1667, 0.8333, 0.07], ["N", 0.0, 0.0, 0.07], ["N", 0.1667, 0.3333, 0.07], ["N", 0.3333, 0.6667, 0.07], ["N", 0.3333, 0.1667, 0.07], ["N", 0.5, 0.5, 0.07], ["N", 0.6667, 0.8333, 0.07], ["N", 0.5, 0.0, 0.07], ["N", 0.6667, 0.3333, 0.07], ["N", 0.8333, 0.6667, 0.07], ["N", 0.8333, 0.1667, 0.07], ["Ga", 0.0, 0.5, 0.1123], ["Ga", 0.1667, 0.8333, 0.1123], ["Ga", 0.0, 0.0, 0.1123], ["Ga", 0.1667, 0.3333, 0.1123], ["Ga", 0.3333, 0.6667, 0.1123], ["Ga", 0.3333, 0.1667, 0.1123], ["Ga", 0.5, 0.5, 0.1123], ["Ga", 0.6667, 0.8333, 0.1123], ["Ga", 0.5, 0.0, 0.1123], ["Ga", 0.6667, 0.3333, 0.1123], ["Ga", 0.8333, 0.6667, 0.1123], ["Ga", 0.8333, 0.1667, 0.1123], ["N", 0.1667, 0.6667, 0.1261], ["N", 0.3333, 1.0, 0.1261], ["N", 0.1667, 0.1667, 0.1261], ["N", 0.3333, 0.5, 0.1261], ["N", 0.5, 0.8333, 0.1261], ["N", 0.5, 0.3333, 0.1261], ["N", 0.6667, 0.6667, 0.1261], ["N", 0.8333, 1.0, 0.1261], ["N", 0.6667, 0.1667, 0.1261], ["N", 0.8333, 0.5, 0.1261], ["N", 0.0, 0.8333, 0.1261], ["N", 1.0, 0.3333, 0.1261], ["Ga", 0.1667, 0.6667, 0.1684], ["Ga", 0.3333, 1.0, 0.1684], ["Ga", 0.1667, 0.1667, 0.1684], ["Ga", 0.3333, 0.5, 0.1684], ["Ga", 0.5, 0.8333, 0.1684], ["Ga", 0.5, 0.3333, 0.1684], ["Ga", 0.6667, 0.6667, 0.1684], ["Ga", 0.8333, 1.0, 0.1684], ["Ga", 0.6667, 0.1667, 0.1684], ["Ga", 0.8333, 0.5, 0.1684], ["Ga", 0.0, 0.8333, 0.1684], ["Ga", 1.0, 0.3333, 0.1684], ["N", 0.0, 0.5, 0.1823], ["N", 0.1667, 0.8333, 0.1823], ["N", 0.0, 0.0, 0.1823], ["N", 0.1667, 0.3333, 0.1823], ["N", 0.3333, 0.6667, 0.1823], ["N", 0.3333, 0.1667, 0.1823], ["N", 0.5, 0.5, 0.1823], ["N", 0.6667, 0.8333, 0.1823], ["N", 0.5, 0.0, 0.1823], ["N", 0.6667, 0.3333, 0.1823], ["N", 0.8333, 0.6667, 0.1823], ["N", 0.8333, 0.1667, 0.1823], ["Ga", 0.0, 0.5, 0.2246], ["Ga", 0.1667, 0.8333, 0.2246], ["Ga", 0.0, 0.0, 0.2246], ["Ga", 0.1667, 0.3333, 0.2246], ["Ga", 0.3333, 0.6667, 0.2246], ["Ga", 0.3333, 0.1667, 0.2246], ["Ga", 0.5, 0.5, 0.2246], ["Ga", 0.6667, 0.8333, 0.2246], ["Ga", 0.5, 0.0, 0.2246], ["Ga", 0.6667, 0.3333, 0.2246], ["Ga", 0.8333, 0.6667, 0.2246], ["Ga", 0.8333, 0.1667, 0.2246], ["N", 0.1667, 0.6667, 0.2384], ["N", 0.3333, 1.0, 0.2384], ["N", 0.1667, 0.1667, 0.2384], ["N", 0.3333, 0.5, 0.2384], ["N", 0.5, 0.8333, 0.2384], ["N", 0.5, 0.3333, 0.2384], ["N", 0.6667, 0.6667, 0.2384], ["N", 0.8333, 1.0, 0.2384], ["N", 0.6667, 0.1667, 0.2384], ["N", 0.8333, 0.5, 0.2384], ["N", 0.0, 0.8333, 0.2384], ["N", 1.0, 0.3333, 0.2384], ["H", 0.3333, 1.0, 0.2605], ["H", 0.1667, 0.1667, 0.2605], ["H", 0.3333, 0.5, 0.2605], ["H", 0.5, 0.8333, 0.2605], ["H", 0.6667, 0.6667, 0.2605], ["H", 0.6667, 0.1667, 0.2605], ["H", 0.8333, 0.5, 0.2605], ["H", 0.0, 0.8333, 0.2605], ["H", 1.0, 0.3333, 0.2605], ["O", 0.0077, 0.4928, 0.9635], ["Hf", 0.9847, 0.7562, 0.7425], ["Hf", 0.5866, 0.9363, 0.7919], ["O", 0.9885, 0.9842, 0.8986], ["Si", 0.3497, 0.7542, 0.8923], ["O", 0.9206, 0.3389, 0.749], ["Hf", 0.3211, 0.9743, 0.9354], ["O", 0.1512, 0.2646, 0.7525], ["O", 0.6479, 0.8125, 0.6456], ["O", 0.3167, 0.6105, 0.8777], ["O", 0.6272, 0.835, 0.9623], ["O", 0.6422, 0.7359, 0.7102], ["O", 0.7513, 0.8685, 0.8578], ["Hf", 0.3159, 0.3277, 0.6692], ["Si", 0.6252, 0.8323, 0.9279], ["O", 0.647, 0.3101, 0.7493], ["O", 0.1823, 0.6549, 0.6942], ["O", 0.8808, 0.5674, 0.9063], ["Hf", 0.0513, 0.6365, 0.9328], ["O", 0.3288, 0.1263, 0.7592], ["O", 0.904, 0.8163, 0.8209], ["Si", 0.0005, 0.4546, 0.7755], ["O", 0.4293, 0.1851, 0.8506], ["Hf", 0.6557, 0.1559, 0.9394], ["O", 0.5466, 0.7941, 0.7539], ["O", 0.5128, 0.0126, 0.7571], ["O", 0.6684, 0.2003, 0.6981], ["O", 0.9921, 0.3551, 0.6945], ["O", 0.5874, 0.5194, 0.7885], ["Hf", 0.9972, 0.3278, 0.9379], ["O", 0.6615, 0.3079, 0.6472], ["O", 0.1988, 0.9458, 0.8116], ["Hf", 0.3853, 0.9911, 0.8378], ["O", 0.2331, 0.777, 0.911], ["O", 0.4094, 0.3991, 0.8667], ["O", 0.2634, 0.4449, 0.697], ["O", 0.3253, 0.001, 0.6931], ["O", 0.0222, 0.0012, 0.6465], ["O", 0.1766, 0.7903, 0.7466], ["Hf", 0.5874, 0.6319, 0.7549], ["O", 0.4986, 0.1184, 0.9116], ["O", 0.4572, 0.3085, 0.6969], ["Hf", 0.1271, 0.9716, 0.6761], ["O", 0.4689, 0.7907, 0.9167], ["O", 0.7944, 0.3777, 0.8599], ["O", 0.7485, 0.1294, 0.7852], ["O", 0.2882, 0.1087, 0.9595], ["O", 0.1358, 0.3002, 0.96], ["O", 0.4764, 0.0045, 0.6478], ["Hf", 0.4183, 0.2429, 0.8923], ["O", 0.4321, 0.4642, 0.7411], ["Si", 0.7837, 0.4091, 0.8928], ["Si", 0.0448, 0.9371, 0.8049], ["Hf", 0.7084, 0.1696, 0.7426], ["O", 0.9976, 0.8389, 0.705], ["Si", 0.7408, 0.7716, 0.831], ["O", 0.0583, 0.0874, 0.8108], ["O", 0.6308, 0.3991, 0.9015], ["O", 0.2476, 0.0525, 0.9051], ["O", 0.8564, 0.1585, 0.8515], ["O", 0.658, 0.3101, 0.9603], ["O", 0.1053, 0.5017, 0.9142], ["O", 0.8598, 0.6483, 0.9584], ["Hf", 0.4964, 0.1687, 0.6746], ["O", 0.9777, 0.3689, 0.8054], ["O", 0.7306, 0.0122, 0.725], ["O", 0.1829, 0.3559, 0.6436], ["Hf", 0.1544, 0.5071, 0.6673], ["Hf", 0.8246, 0.2937, 0.6677], ["O", 0.8255, 0.1558, 0.6444], ["Si", 0.6014, 0.8577, 0.7203], ["Hf", 0.7219, 0.459, 0.7761], ["Hf", 0.3194, 0.2578, 0.7337], ["O", 0.3815, 0.8714, 0.8023], ["O", 0.173, 0.8471, 0.6488], ["Hf", 0.1215, 0.3964, 0.73], ["O", 0.1666, 0.8073, 0.9606], ["O", 0.3837, 0.8717, 0.8678], ["Hf", 0.6532, 0.6726, 0.6673], ["O", 0.5868, 0.0604, 0.8283], ["O", 0.3109, 0.6738, 0.6452], ["O", 0.19, 0.1638, 0.6976], ["O", 0.3393, 0.1785, 0.6467], ["O", 0.296, 0.3035, 0.9133], ["O", 0.4864, 0.0008, 0.9618], ["O", 0.6576, 0.3484, 0.8125], ["Hf", 0.5125, 0.4108, 0.829], ["O", 0.1429, 0.3338, 0.8478], ["O", 0.3362, 0.356, 0.8073], ["Hf", 0.2352, 0.4074, 0.8841], ["Hf", 0.6946, 0.5706, 0.9319], ["O", 0.6629, 0.8066, 0.8038], ["Hf", 0.3102, 0.9455, 0.769], ["Hf", 0.8572, 0.0329, 0.8825], ["O", 0.8114, 0.3018, 0.9127], ["Hf", 0.7783, 0.244, 0.8279], ["O", 0.8, 0.6589, 0.6481], ["O", 0.5467, 0.5065, 0.9596], ["O", 0.7174, 0.9946, 0.915], ["O", 0.9385, 0.5607, 0.775], ["O", 0.9791, 0.4683, 0.6449], ["O", 0.7685, 0.6301, 0.7473], ["Hf", 0.1393, 0.2878, 0.8075], ["O", 0.995, 0.0007, 0.9598], ["O", 0.4886, 0.5003, 0.6488], ["O", 0.6555, 0.6081, 0.8399], ["O", 0.0356, 0.2307, 0.9052], ["Hf", 0.1195, 0.1135, 0.9284], ["O", 0.1603, 0.5195, 0.7648], ["O", 0.6773, 0.727, 0.9164], ["Hf", 0.3295, 0.8308, 0.6746], ["O", 0.0216, 0.9006, 0.7704], ["O", 0.4823, 0.8472, 0.6995], ["O", 0.8286, 0.1817, 0.9622]]}, "structure_after_r2scan": {"lattice_angstrom": [[9.567, 5.524, 0.0], [-9.567, 5.524, 0.0], [0.0, 0.0, 46.254]], "sites_fractional": [["Ga", 0.997, 0.4987, 0.6047], ["Ga", 0.1653, 0.8336, 0.6093], ["Ga", 0.0012, 0.9997, 0.6081], ["Ga", 0.1661, 0.3336, 0.6032], ["Ga", 0.3342, 0.671, 0.6053], ["Ga", 0.3324, 0.1645, 0.6057], ["Ga", 0.5002, 0.5027, 0.6066], ["Ga", 0.6665, 0.8344, 0.6063], ["Ga", 0.4993, 0.0015, 0.6083], ["Ga", 0.666, 0.3315, 0.6069], ["Ga", 0.8315, 0.6674, 0.6086], ["Ga", 0.8327, 0.1631, 0.6054], ["N", 0.1643, 0.6679, 0.593], ["N", 0.3314, 0.9981, 0.5932], ["N", 0.1672, 0.1665, 0.5922], ["N", 0.3355, 0.5042, 0.5921], ["N", 0.5007, 0.8371, 0.593], ["N", 0.5002, 0.3348, 0.5934], ["N", 0.6659, 0.6664, 0.5926], ["N", 0.8351, 0.998, 0.5928], ["N", 0.665, 0.165, 0.5926], ["N", 0.8304, 0.5004, 0.5934], ["N", 0.9992, 0.831, 0.5939], ["N", 0.9985, 0.3324, 0.5915], ["Ga", 0.1663, 0.6678, 0.5507], ["Ga", 0.3329, 0.999, 0.551], ["Ga", 0.1664, 0.1657, 0.5503], ["Ga", 0.3346, 0.5013, 0.5501], ["Ga", 0.5006, 0.8347, 0.5507], ["Ga", 0.5003, 0.3338, 0.5508], ["Ga", 0.667, 0.6666, 0.5507], ["Ga", 0.8341, 0.9995, 0.5507], ["Ga", 0.6658, 0.166, 0.5507], ["Ga", 0.8324, 0.5006, 0.5508], ["Ga", 0.0001, 0.8327, 0.5515], ["Ga", 0.9994, 0.333, 0.5497], ["N", 0.0, 0.5, 0.5366], ["N", 0.1667, 0.8333, 0.5366], ["N", 0.0, 0.0, 0.5366], ["N", 0.1667, 0.3333, 0.5366], ["N", 0.3333, 0.6667, 0.5366], ["N", 0.3333, 0.1667, 0.5366], ["N", 0.5, 0.5, 0.5366], ["N", 0.6667, 0.8333, 0.5366], ["N", 0.5, 0.0, 0.5366], ["N", 0.6667, 0.3333, 0.5366], ["N", 0.8333, 0.6667, 0.5366], ["N", 0.8333, 0.1667, 0.5366], ["Ga", 0.0, 0.5, 0.4943], ["Ga", 0.1667, 0.8333, 0.4943], ["Ga", 0.0, 0.0, 0.4943], ["Ga", 0.1667, 0.3333, 0.4943], ["Ga", 0.3333, 0.6667, 0.4943], ["Ga", 0.3333, 0.1667, 0.4943], ["Ga", 0.5, 0.5, 0.4943], ["Ga", 0.6667, 0.8333, 0.4943], ["Ga", 0.5, 0.0, 0.4943], ["Ga", 0.6667, 0.3333, 0.4943], ["Ga", 0.8333, 0.6667, 0.4943], ["Ga", 0.8333, 0.1667, 0.4943], ["N", 0.1667, 0.6667, 0.4805], ["N", 0.3333, 1.0, 0.4805], ["N", 0.1667, 0.1667, 0.4805], ["N", 0.3333, 0.5, 0.4805], ["N", 0.5, 0.8333, 0.4805], ["N", 0.5, 0.3333, 0.4805], ["N", 0.6667, 0.6667, 0.4805], ["N", 0.8333, 1.0, 0.4805], ["N", 0.6667, 0.1667, 0.4805], ["N", 0.8333, 0.5, 0.4805], ["N", 0.0, 0.8333, 0.4805], ["N", 1.0, 0.3333, 0.4805], ["Ga", 0.1667, 0.6667, 0.4381], ["Ga", 0.3333, 1.0, 0.4381], ["Ga", 0.1667, 0.1667, 0.4381], ["Ga", 0.3333, 0.5, 0.4381], ["Ga", 0.5, 0.8333, 0.4381], ["Ga", 0.5, 0.3333, 0.4381], ["Ga", 0.6667, 0.6667, 0.4381], ["Ga", 0.8333, 1.0, 0.4381], ["Ga", 0.6667, 0.1667, 0.4381], ["Ga", 0.8333, 0.5, 0.4381], ["Ga", 0.0, 0.8333, 0.4381], ["Ga", 1.0, 0.3333, 0.4381], ["N", 0.0, 0.5, 0.4243], ["N", 0.1667, 0.8333, 0.4243], ["N", 0.0, 0.0, 0.4243], ["N", 0.1667, 0.3333, 0.4243], ["N", 0.3333, 0.6667, 0.4243], ["N", 0.3333, 0.1667, 0.4243], ["N", 0.5, 0.5, 0.4243], ["N", 0.6667, 0.8333, 0.4243], ["N", 0.5, 0.0, 0.4243], ["N", 0.6667, 0.3333, 0.4243], ["N", 0.8333, 0.6667, 0.4243], ["N", 0.8333, 0.1667, 0.4243], ["Ga", 0.0, 0.5, 0.382], ["Ga", 0.1667, 0.8333, 0.382], ["Ga", 0.0, 0.0, 0.382], ["Ga", 0.1667, 0.3333, 0.382], ["Ga", 0.3333, 0.6667, 0.382], ["Ga", 0.3333, 0.1667, 0.382], ["Ga", 0.5, 0.5, 0.382], ["Ga", 0.6667, 0.8333, 0.382], ["Ga", 0.5, 0.0, 0.382], ["Ga", 0.6667, 0.3333, 0.382], ["Ga", 0.8333, 0.6667, 0.382], ["Ga", 0.8333, 0.1667, 0.382], ["N", 0.1667, 0.6667, 0.3682], ["N", 0.3333, 1.0, 0.3682], ["N", 0.1667, 0.1667, 0.3682], ["N", 0.3333, 0.5, 0.3682], ["N", 0.5, 0.8333, 0.3682], ["N", 0.5, 0.3333, 0.3682], ["N", 0.6667, 0.6667, 0.3682], ["N", 0.8333, 1.0, 0.3682], ["N", 0.6667, 0.1667, 0.3682], ["N", 0.8333, 0.5, 0.3682], ["N", 0.0, 0.8333, 0.3682], ["N", 1.0, 0.3333, 0.3682], ["H", 0.3333, 1.0, 0.3461], ["H", 0.1667, 0.1667, 0.3461], ["H", 0.3333, 0.5, 0.3461], ["H", 0.5, 0.8333, 0.3461], ["H", 0.6667, 0.6667, 0.3461], ["H", 0.6667, 0.1667, 0.3461], ["H", 0.8333, 0.5, 0.3461], ["H", 0.0, 0.8333, 0.3461], ["H", 1.0, 0.3333, 0.3461], ["Ga", 0.9974, 0.4978, 0.0026], ["Ga", 0.1666, 0.8344, 0.0001], ["Ga", 0.0014, 0.0017, 0.9976], ["Ga", 0.1646, 0.3282, 0.9988], ["Ga", 0.3337, 0.666, 0.007], ["Ga", 0.3294, 0.1628, 0.9983], ["Ga", 0.5084, 0.5016, 0.9974], ["Ga", 0.6683, 0.8353, 0.9994], ["Ga", 0.4992, 0.0004, 0.0013], ["Ga", 0.6658, 0.3327, 0.9996], ["Ga", 0.8389, 0.6683, 0.9984], ["Ga", 0.8351, 0.1673, 0.0009], ["N", 0.1668, 0.6671, 0.0147], ["N", 0.3325, 0.9991, 0.0142], ["N", 0.1675, 0.1666, 0.0138], ["N", 0.3365, 0.4984, 0.0118], ["N", 0.5, 0.8337, 0.0145], ["N", 0.4969, 0.331, 0.0127], ["N", 0.6715, 0.6698, 0.0129], ["N", 0.8345, 0.0003, 0.0135], ["N", 0.6669, 0.1659, 0.0144], ["N", 0.8316, 0.4998, 0.0142], ["N", 0.0014, 0.8349, 0.0133], ["N", 0.0026, 0.3336, 0.0147], ["Ga", 0.1654, 0.6673, 0.0571], ["Ga", 0.333, 0.0005, 0.056], ["Ga", 0.1667, 0.1659, 0.0555], ["Ga", 0.3338, 0.4972, 0.0559], ["Ga", 0.502, 0.8353, 0.057], ["Ga", 0.499, 0.3323, 0.0551], ["Ga", 0.6679, 0.6672, 0.0552], ["Ga", 0.8343, 0.0002, 0.0556], ["Ga", 0.6672, 0.1673, 0.0562], ["Ga", 0.832, 0.5001, 0.0561], ["Ga", 0.9995, 0.8339, 0.0554], ["Ga", 0.0004, 0.3328, 0.0564], ["N", 0.0, 0.5, 0.07], ["N", 0.1667, 0.8333, 0.07], ["N", 0.0, 0.0, 0.07], ["N", 0.1667, 0.3333, 0.07], ["N", 0.3333, 0.6667, 0.07], ["N", 0.3333, 0.1667, 0.07], ["N", 0.5, 0.5, 0.07], ["N", 0.6667, 0.8333, 0.07], ["N", 0.5, 0.0, 0.07], ["N", 0.6667, 0.3333, 0.07], ["N", 0.8333, 0.6667, 0.07], ["N", 0.8333, 0.1667, 0.07], ["Ga", 0.0, 0.5, 0.1123], ["Ga", 0.1667, 0.8333, 0.1123], ["Ga", 0.0, 0.0, 0.1123], ["Ga", 0.1667, 0.3333, 0.1123], ["Ga", 0.3333, 0.6667, 0.1123], ["Ga", 0.3333, 0.1667, 0.1123], ["Ga", 0.5, 0.5, 0.1123], ["Ga", 0.6667, 0.8333, 0.1123], ["Ga", 0.5, 0.0, 0.1123], ["Ga", 0.6667, 0.3333, 0.1123], ["Ga", 0.8333, 0.6667, 0.1123], ["Ga", 0.8333, 0.1667, 0.1123], ["N", 0.1667, 0.6667, 0.1261], ["N", 0.3333, 1.0, 0.1261], ["N", 0.1667, 0.1667, 0.1261], ["N", 0.3333, 0.5, 0.1261], ["N", 0.5, 0.8333, 0.1261], ["N", 0.5, 0.3333, 0.1261], ["N", 0.6667, 0.6667, 0.1261], ["N", 0.8333, 1.0, 0.1261], ["N", 0.6667, 0.1667, 0.1261], ["N", 0.8333, 0.5, 0.1261], ["N", 0.0, 0.8333, 0.1261], ["N", 1.0, 0.3333, 0.1261], ["Ga", 0.1667, 0.6667, 0.1684], ["Ga", 0.3333, 1.0, 0.1684], ["Ga", 0.1667, 0.1667, 0.1684], ["Ga", 0.3333, 0.5, 0.1684], ["Ga", 0.5, 0.8333, 0.1684], ["Ga", 0.5, 0.3333, 0.1684], ["Ga", 0.6667, 0.6667, 0.1684], ["Ga", 0.8333, 1.0, 0.1684], ["Ga", 0.6667, 0.1667, 0.1684], ["Ga", 0.8333, 0.5, 0.1684], ["Ga", 0.0, 0.8333, 0.1684], ["Ga", 1.0, 0.3333, 0.1684], ["N", 0.0, 0.5, 0.1823], ["N", 0.1667, 0.8333, 0.1823], ["N", 0.0, 0.0, 0.1823], ["N", 0.1667, 0.3333, 0.1823], ["N", 0.3333, 0.6667, 0.1823], ["N", 0.3333, 0.1667, 0.1823], ["N", 0.5, 0.5, 0.1823], ["N", 0.6667, 0.8333, 0.1823], ["N", 0.5, 0.0, 0.1823], ["N", 0.6667, 0.3333, 0.1823], ["N", 0.8333, 0.6667, 0.1823], ["N", 0.8333, 0.1667, 0.1823], ["Ga", 0.0, 0.5, 0.2246], ["Ga", 0.1667, 0.8333, 0.2246], ["Ga", 0.0, 0.0, 0.2246], ["Ga", 0.1667, 0.3333, 0.2246], ["Ga", 0.3333, 0.6667, 0.2246], ["Ga", 0.3333, 0.1667, 0.2246], ["Ga", 0.5, 0.5, 0.2246], ["Ga", 0.6667, 0.8333, 0.2246], ["Ga", 0.5, 0.0, 0.2246], ["Ga", 0.6667, 0.3333, 0.2246], ["Ga", 0.8333, 0.6667, 0.2246], ["Ga", 0.8333, 0.1667, 0.2246], ["N", 0.1667, 0.6667, 0.2384], ["N", 0.3333, 1.0, 0.2384], ["N", 0.1667, 0.1667, 0.2384], ["N", 0.3333, 0.5, 0.2384], ["N", 0.5, 0.8333, 0.2384], ["N", 0.5, 0.3333, 0.2384], ["N", 0.6667, 0.6667, 0.2384], ["N", 0.8333, 1.0, 0.2384], ["N", 0.6667, 0.1667, 0.2384], ["N", 0.8333, 0.5, 0.2384], ["N", 0.0, 0.8333, 0.2384], ["N", 1.0, 0.3333, 0.2384], ["H", 0.3333, 1.0, 0.2605], ["H", 0.1667, 0.1667, 0.2605], ["H", 0.3333, 0.5, 0.2605], ["H", 0.5, 0.8333, 0.2605], ["H", 0.6667, 0.6667, 0.2605], ["H", 0.6667, 0.1667, 0.2605], ["H", 0.8333, 0.5, 0.2605], ["H", 0.0, 0.8333, 0.2605], ["H", 1.0, 0.3333, 0.2605], ["O", 0.0152, 0.5059, 0.9632], ["Hf", 0.0061, 0.776, 0.7433], ["Hf", 0.6047, 0.9584, 0.7905], ["O", 0.9999, 0.0035, 0.8976], ["Si", 0.3596, 0.7708, 0.8917], ["O", 0.9473, 0.3738, 0.7488], ["Hf", 0.3306, 0.9891, 0.9349], ["O", 0.1779, 0.3104, 0.7519], ["O", 0.6515, 0.8126, 0.6455], ["O", 0.3255, 0.6261, 0.8774], ["O", 0.639, 0.8513, 0.9618], ["O", 0.6663, 0.7609, 0.7096], ["O", 0.7687, 0.8937, 0.8542], ["Hf", 0.3247, 0.3273, 0.6683], ["Si", 0.6346, 0.8482, 0.9273], ["O", 0.6768, 0.3396, 0.7476], ["O", 0.2087, 0.6409, 0.6985], ["O", 0.8894, 0.5852, 0.9062], ["Hf", 0.0607, 0.6516, 0.9324], ["O", 0.351, 0.1583, 0.7571], ["O", 0.9255, 0.8413, 0.8186], ["Si", 0.0218, 0.4845, 0.7764], ["O", 0.4503, 0.2042, 0.8501], ["Hf", 0.6646, 0.1701, 0.939], ["O", 0.567, 0.8227, 0.7524], ["O", 0.5361, 0.0434, 0.7568], ["O", 0.6789, 0.2117, 0.6981], ["O", 0.0037, 0.3672, 0.6946], ["O", 0.6015, 0.535, 0.7878], ["Hf", 0.0068, 0.3435, 0.9368], ["O", 0.6685, 0.3093, 0.6469], ["O", 0.2205, 0.9751, 0.8105], ["Hf", 0.4048, 0.0104, 0.8368], ["O", 0.2422, 0.7929, 0.9101], ["O", 0.4229, 0.4155, 0.8653], ["O", 0.2736, 0.4397, 0.6962], ["O", 0.3351, 0.0026, 0.6932], ["O", 0.0313, 0.0047, 0.6465], ["O", 0.2027, 0.8182, 0.7455], ["Hf", 0.6122, 0.663, 0.7562], ["O", 0.5085, 0.1339, 0.9112], ["O", 0.4706, 0.3196, 0.6954], ["Hf", 0.1386, 0.9788, 0.6762], ["O", 0.4778, 0.8069, 0.9164], ["O", 0.8031, 0.3978, 0.8598], ["O", 0.7708, 0.1489, 0.7843], ["O", 0.2979, 0.1225, 0.9591], ["O", 0.143, 0.3119, 0.9594], ["O", 0.481, 0.0032, 0.6482], ["Hf", 0.4297, 0.2582, 0.8914], ["O", 0.4625, 0.4979, 0.7391], ["Si", 0.7931, 0.4271, 0.8927], ["Si", 0.0671, 0.9658, 0.8034], ["Hf", 0.7335, 0.1953, 0.7425], ["O", 0.0115, 0.8421, 0.7045], ["Si", 0.7608, 0.7918, 0.8285], ["O", 0.0764, 0.1146, 0.8083], ["O", 0.6394, 0.4148, 0.9016], ["O", 0.2586, 0.0687, 0.9046], ["O", 0.8741, 0.1858, 0.8524], ["O", 0.665, 0.3211, 0.9605], ["O", 0.1126, 0.5194, 0.9139], ["O", 0.8642, 0.6609, 0.9587], ["Hf", 0.5057, 0.1723, 0.6752], ["O", 0.988, 0.3939, 0.8056], ["O", 0.753, 0.0382, 0.7235], ["O", 0.1892, 0.3565, 0.6428], ["Hf", 0.1643, 0.5033, 0.666], ["Hf", 0.8344, 0.3007, 0.6679], ["O", 0.835, 0.1625, 0.6447], ["Si", 0.6257, 0.8822, 0.719], ["Hf", 0.7417, 0.4835, 0.7754], ["Hf", 0.3353, 0.2903, 0.7329], ["O", 0.4001, 0.8966, 0.8006], ["O", 0.1797, 0.8451, 0.6497], ["Hf", 0.148, 0.4479, 0.7289], ["O", 0.1772, 0.8204, 0.9604], ["O", 0.398, 0.8885, 0.8669], ["Hf", 0.6596, 0.6768, 0.668], ["O", 0.6058, 0.0797, 0.8274], ["O", 0.3144, 0.6774, 0.6453], ["O", 0.2044, 0.1687, 0.6976], ["O", 0.3443, 0.1754, 0.6464], ["O", 0.3073, 0.3197, 0.9119], ["O", 0.4953, 0.0137, 0.9613], ["O", 0.6764, 0.3675, 0.8111], ["Hf", 0.5329, 0.4296, 0.8281], ["O", 0.1636, 0.361, 0.8444], ["O", 0.3557, 0.3684, 0.8061], ["Hf", 0.2481, 0.4225, 0.8817], ["Hf", 0.7024, 0.5863, 0.9317], ["O", 0.6791, 0.8175, 0.8004], ["Hf", 0.3312, 0.9766, 0.7678], ["Hf", 0.8674, 0.0498, 0.8814], ["O", 0.8199, 0.3189, 0.9125], ["Hf", 0.7956, 0.2666, 0.8278], ["O", 0.8039, 0.6623, 0.6481], ["O", 0.5535, 0.5197, 0.9592], ["O", 0.7268, 0.0092, 0.914], ["O", 0.9608, 0.5919, 0.7747], ["O", 0.9893, 0.4745, 0.6449], ["O", 0.7903, 0.6591, 0.7485], ["Hf", 0.1636, 0.3155, 0.8038], ["O", 0.0066, 0.013, 0.9591], ["O", 0.4948, 0.5052, 0.6483], ["O", 0.6783, 0.6295, 0.8385], ["O", 0.0483, 0.2503, 0.9039], ["Hf", 0.1306, 0.1306, 0.9277], ["O", 0.1839, 0.5501, 0.7677], ["O", 0.6849, 0.7419, 0.9156], ["Hf", 0.3383, 0.832, 0.676], ["O", 0.0502, 0.9312, 0.7687], ["O", 0.503, 0.8666, 0.6984], ["O", 0.8381, 0.1947, 0.9615]]}, "definitions": "The barrier for holes is the channel's valence edge less the insulator's, and that for electrons is the insulator's conduction edge less the channel's. By our own rule, the glass's valence edge passes over one filled level for every 20 anions, which in oxides usually puts it 0.2 to 0.7 eV under the highest, and with nitrogen can put it further. Its conduction edge passes over up to as many empty levels that are spread over fewer than ten atoms.", "notes_on_the_results": {"known_limit": "Against 12 measured cases on GaN and SiC, ten of this method's conduction edges were within about 0.8 eV, as often high as low. MgO's was about 3 eV too low, and that of an oxide of Al and Ti 1.5 eV too high. So a change in the barrier for electrons between insulators was no better than predicting none. "}, "run_times": ["r²SCAN and HSE06 on the channel's crystal (4 atoms): 11 s on 16 vCPUs (Intel Xeon).", "melt, quench and vibrations of the glass with PET-MAD, 6 runs (105 atoms): 2,193 to 2,435 s each on 4 vCPUs (AMD EPYC).", "r²SCAN relaxation of the glass in the DFT code, 6 runs (105 atoms): 224 to 977 s each on 16 vCPUs (AMD EPYC, Intel Xeon).", "levels of the glass in the DFT code, once with HSE06 and twice with dielectric-dependent PBE0, 6 runs (105 atoms): 405 to 776 s each on 16 vCPUs (AMD EPYC, Intel Xeon).", "melt and quench of the insulator on the channel with PET-MAD, 10 runs (282 atoms): 872 to 2,160 s each on 16 vCPUs (AMD EPYC, Intel Xeon).", "r²SCAN relaxation of the stack in the DFT code, 10 runs (372 atoms): 376 to 1,390 s each on 16 vCPUs (AMD EPYC, Intel Xeon)."]}